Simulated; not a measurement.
{"formula": "C6H14MgN8O14", "space_group": "P-1", "property": "spin–orbit splittings at the band edges", "method": {"name": "r²SCAN with spin–orbit coupling", "program": "dft", "known_error": "In our tests on 11 semiconductors with no atom heavier than tellurium, r²SCAN's split-off energies were typically 5% under the measured ones (in Carrier and Wei, arXiv:cond-mat/0403409), while its gaps are usually too narrow, and its spin splittings have had only one test against measurement (Sakano et al., arXiv:1205.3005)."}, "notes": ["The bands, and so the gap, were made self-consistent with spin–orbit coupling, with no atom moved.", "The crystal has an inversion, which with time reversal keeps every level twofold, so no band's spins are split.", "Coordinates of k are in the reciprocal axes of the conventional cell.", "The remaining notes are on the crystal's structure and ground state.", "In a crystal of molecules, the gap in r²SCAN+rVV10 was typically 35 to 45% narrower than by G₀W₀ in our tests."], "caution": "The crystal's structure or ground state is in some doubt; see the notes after the results.", "structure": {"cell": {"a": 6.138, "b": 7.788, "c": 8.955, "alpha": 76.14, "beta": 80.4, "gamma": 78.33}, "sites": [["Mg", "1a", 0, 0, 0], ["C", "2i", 0.2832, 0.6735, 0.4629], ["C", "2i", 0.3498, 0.6729, 0.6042], ["C", "2i", 0.4605, 0.2405, 0.44], ["O", "2i", 0.0662, 0.5427, 0.7531], ["O", "2i", 0.1512, 0.218, 0.9691], ["O", "2i", 0.1016, -0.0102, 0.7701], ["O", "2i", 0.1626, 0.1167, 0.4218], ["O", "2i", 0.2878, 0.8289, 0.0596], ["O", "2i", 0.3513, 0.5502, 0.8637], ["O", "2i", 0.3868, 0.1948, 0.2129], ["N", "2i", 0.2518, 0.5856, 0.7495], ["N", "2i", 0.3277, 0.1822, 0.3523], ["N", "2i", 0.4219, 0.7527, 0.3469], ["N", "2i", 0.4226, 0.1936, 0.5941], ["H", "2i", -0.0079, 0.0281, 0.3001], ["H", "2i", 0.0868, 0.3371, 0.9164], ["H", "2i", 0.1456, 0.6194, 0.4413], ["H", "2i", 0.2088, 0.0657, 0.7074], ["H", "2i", 0.2268, 0.2314, 0.0512], ["H", "2i", 0.3599, 0.8006, 0.1557], ["H", "2i", 0.3703, 0.7528, 0.9917]], "relaxed_in": "r²SCAN+rVV10", "starting_structure": "a measured one from the Crystallography Open Database"}, "values": {"r²SCAN_gap_without_the_coupling_eV": 2.55, "r²SCAN_gap_with_the_coupling_eV": 2.55, "valence_top_at": "zone-boundary point k = (0, 0.5, 0.5)", "conduction_bottom_at": "Γ", "valence_spin_splitting_meV": 0, "valence_spin_splitting_coefficient_α_eV_Å": 0, "conduction_spin_splitting_meV": 0, "conduction_spin_splitting_coefficient_α_eV_Å": 0}, "ground_state": {"method": "r²SCAN+rVV10", "program": "dft", "energy_above_hull_meV_per_atom": 464, "magnetic_order": "none"}, "notes_on_the_results": {"notes": ["Without the coupling, neither edge is a threefold level that lies clear of the other bands, so no split-off energy is given.", "The remaining notes are on the crystal's structure and ground state.", "The crystal's relaxation moved far from the starting structure."]}, "run_times": {"this_property": ["r²SCAN single point, 2 runs (43 atoms): 6 s (24 k-points) and 17 s (100 k-points) on 16 vCPUs (AMD EPYC).", "r²SCAN single point with band energies, 2 runs (43 atoms, 24 k-points): 12 s (bands at 30 k-points) and 14 s (bands at 117 k-points) on 16 vCPUs (AMD EPYC).", "r²SCAN+SOC single point with band energies (43 atoms, 24 k-points, with a search for the band edges over many further k-points): 23 s on 16 vCPUs (AMD EPYC).", "Together these used 19 vCPU-minutes."]}}